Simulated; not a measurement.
{"formula": "KYbP2O7", "space_group": "P2_1/c", "property": "refractive index and optical absorption", "method": {"name": "r²SCAN by independent particles, moved to HSE06's gap, without excitons, local fields, phonons or spin–orbit coupling", "program": "dft", "known_error": "We have no test on compounds of ytterbium, and in our tests on 54 other crystals with direct gaps over 1.2 eV, it missed the refractive index measured below the gap by 3% on average."}, "notes": ["Spin–orbit coupling, which is left out, splits a partly filled f shell, and may change the gap and this spectrum markedly.", "The onsets share the error of HSE06's gap. We have no test on such magnets, and in our tests on 44 magnetic insulators of 3d metals HSE06 missed the measured gap by 0.7 eV on average.", "Coordinates of k are in the reciprocal axes of the conventional cell.", "The remaining notes are on the crystal's structure and ground state.", "r²SCAN binds trivalent Yb too weakly, by about 0.6 eV for each Yb atom beyond its usual error, and divalent YbCl₂ by 0.4, in our tests against measurement. It also puts Yb's filled 4f levels too high, which narrows the gap of a compound of divalent Yb or closes it.", "Beside the open 4f shell of trivalent Ce, Eu or Yb, the gap in r²SCAN usually opens at the 4f levels, and was 4 to 8 times too narrow in our tests on five oxides.", "With spin–orbit coupling a gap in r²SCAN is usually too narrow, so it needn't be nearer the real one than the gap without.", "r²SCAN can choose the wrong magnetic order, or give one to a crystal that really has none."], "caution": "Some of these results are doubtful; see the notes after them.", "values": {"refractive_index_at_long_wavelengths": 1.51, "electronic_permittivity": 2.27, "refractive_index_at_589_nm": 1.51, "refractive_index_at_589_nm_by_polarisation": {"at 10° from a": 1.51, "at 28° from c": 1.52, "along b": 1.52}, "birefringence_at_long_wavelengths": 0.014, "birefringence_at_589_nm": 0.015, "abbe_number": 93, "onset_of_direct_absorption_at_1_per_μm_eV": 5.03, "onset_above_band_gap_eV": 0.04, "onset_of_direct_absorption_at_10_per_μm_eV": 11.32, "direct_absorption_at_589_nm_per_μm": 0, "efficiency_of_an_ideal_solar_cell_0.5_μm_thick_by_direct_absorption_percent": 0.0}, "structure": {"cell": {"a": 7.543, "b": 10.844, "c": 8.601, "beta": 107.43}, "sites": [["K", "4e", 0.1715, 0.1792, 0.0686], ["Yb", "4e", 0.2323, 0.5951, 0.2532], ["P", "4e", 0.131, 0.6028, 0.8139], ["P", "4e", 0.4461, 0.6437, 0.6939], ["O", "4e", 0.0124, -0.0017, 0.2099], ["O", "4e", 0.0717, 0.7298, 0.74], ["O", "4e", 0.1344, 0.5962, 0.9893], ["O", "4e", 0.3337, 0.6132, 0.5207], ["O", "4e", 0.3404, 0.5775, 0.8104], ["O", "4e", 0.3612, 0.087, 0.7572], ["O", "4e", 0.4581, 0.7197, 0.2358]], "relaxed_in": "r²SCAN", "starting_structure": "a measured one from the Crystallography Open Database"}, "ground_state": {"method": "r²SCAN", "program": "dft", "energy_above_hull_meV_per_atom": 0, "magnetic_order": "ferromagnetic", "kind_of_order_is_decided_in_this_method": false}, "notes_on_the_results": {"notes": ["The shift to HSE06's gap, of 4.03 eV, is probably set by d or f levels. It would then be false for the other transitions, and this spectrum far from the real one.", "Every transition is moved up by 4.03 eV, which makes the least direct gap 4.99 eV, as in HSE06. That is also its band gap.", "The transition across r²SCAN's least direct gap, at a point near k = (0.14, 0, 0.05), is forbidden or nearly so: its Kane energy 2|p|²/m is under 0.01 eV. No transition at that point up to 3.0 eV higher has a mean Kane energy of 1 eV.", "The polarisations' onsets lie close together: their spread, from where one reaches 1 per μm to where all do, is 0.05 eV.", "Up to 12 eV, the mean ε₂, smoothed by 0.1 eV, has a peak of 0.27 at 6.8 eV.", "The shift exceeds the gap that it corrects, so the strength of the absorption near the edge is uncertain. Where that absorption is strong, the index is uncertain too, even at long wavelengths. In a magnet one shift for all transitions is crude, and those within an ion's own shell, which colour many such crystals, are missing. r²SCAN misplaces the f levels of Yb, so the transitions from or to them are unreliable.", "The remaining notes are on the crystal's structure and ground state.", "The magnetic order is undecided, since the lowest states are too close to rank with confidence.", "The gap depends on the order: in r²SCAN and on the same k-points, another state, with opposed spins and no net moment, has a gap that is 0.07 eV wider.", "The ground state's band edges weren't searched for again with spin–orbit coupling, so its gap with that may be too wide."]}, "run_times": {"this_property": ["HSE06 single point with band energies (44 atoms, 12 k-points, bands at 7 k-points, spin-polarised): 34 min on 32 vCPUs (AMD EPYC).", "r²SCAN single point with independent-particle optics (44 atoms, 60 k-points, 159 empty bands, k·p interpolation between the k-points, spin-polarised): 42 min on 32 vCPUs (Intel Xeon).", "r²SCAN single point with independent-particle optics (44 atoms, 60 k-points, 1 k-point for the optics, 77 empty bands, spin-polarised): 6.5 min on 16 vCPUs (AMD EPYC).", "Together these used 42 vCPU-hours."]}}